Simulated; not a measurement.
{"formula": "Mn3Si2Te6", "space_group": "P-31c", "property": "Bader charges", "method": {"name": "r²SCAN+rVV10, with Bader's analysis of the density", "program": "our DFT code", "known_error": "In our tests on over 100 crystals, our DFT code's and VASP's mean charges of an element differed by 0.01 e in the median, and by about 0.3 e at most, in perchlorates, where our DFT code's match a calculation with all the electrons."}, "notes": ["A Bader charge is not an oxidation state: in a salt it's usually smaller, and in an alloy it also counts how the atoms share the space.", "Our own script averages the atoms' charges, and gives any maximum of the density on a bond between two like atoms of a non-metal or metalloid to those atoms.", "The values leave out spin–orbit coupling.", "The remaining notes are on the crystal's structure and ground state.", "Without a U, the gap in r²SCAN+rVV10 of a compound with moments on an open d shell can be several times too narrow.", "With spin–orbit coupling a gap in r²SCAN+rVV10 is usually too narrow, so it needn't be nearer the real one than the gap without.", "r²SCAN+rVV10 can choose the wrong magnetic order, or give one to a crystal that really has none."], "caution": "The crystal's structure or ground state is in some doubt; see the notes after the results.", "structure": {"cell": {"a": 7.026, "c": 14.075}, "sites": [["Mn", "2c", "1/3", "2/3", 0.25], ["Mn", "4f", "1/3", "2/3", 0.0018], ["Si", "4e", 0, 0, 0.0824], ["Te", "12i", 0.0024, 0.347, 0.6281]], "relaxed_in": "r²SCAN+rVV10", "starting_structure": "a calculated one from the Open Quantum Materials Database"}, "values": {"mean_charges_e": {"Mn": 1.01, "Si": 0.73, "Te": -0.75}, "mean_basin_volumes_Å3": {"Mn": 14.1, "Si": 16.2, "Te": 37.7}}, "ground_state": {"method": "r²SCAN+rVV10", "program": "our DFT code", "energy_above_hull_meV_per_atom": 3, "magnetic_order": "ferrimagnetic"}, "notes_on_the_results": {"notes": ["The remaining notes are on the crystal's structure and ground state.", "In rougher runs, whose k-points may differ, another magnetic order has nearly the lowest one's energy, and a gap in r²SCAN+rVV10 that is about 0.4 eV wider.", "The ground state's band edges weren't searched for again with spin–orbit coupling, so its gap with that may be too wide."]}, "run_times": {"this_property": ["Our DFT code, r²SCAN+rVV10 single point with Bader charges (22 atoms, 108 k-points, spin-polarised): 63 s on 16 vCPUs (AMD EPYC)."]}}